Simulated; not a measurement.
{"formula": "La2Pd2Ge3", "space_group": "Cmcm", "property": "electric field gradients and quadrupole couplings", "method": {"name": "r²SCAN", "program": "our DFT code", "known_error": "In our tests on 74 crystals, 83 quadrupole couplings of various elements lay typically 10% from the measured ones, and within 25% four times in five, though small ones can be far off."}, "notes": ["The gradients are for atoms at rest. Vzz is the tensor's principal value of largest size. A coupling is the size of eQVzz/h, for the isotope's tabulated quadrupole moment Q (Stone, IAEA, INDC(NDS)-0833, 2021). A site's number counts its element's sites in the structure's order.", "The gradient at Pd is what is left of large parts that cancel. In our repeats of gradients over 0.3 × 10²¹ V/m² that passed our other checks, our DFT code's and VASP's sizes differed by over a quarter at 3 of 36 sites of Pd and 12 of 55 of Pt."], "caution": "Some of these results are doubtful; see the notes after them.", "values": {"sites": {"La1": {"Vzz_1e21_V_per_m2": -3.15, "asymmetry": 0.02, "Vzz_axis": "along c", "isotope": "139La", "quadrupole_coupling_size_MHz": 15.7, "highest_NQR_line_MHz": 3.37}, "La2": {"Vzz_1e21_V_per_m2": 4.58, "asymmetry": 0.1, "Vzz_axis": "along c", "isotope": "139La", "quadrupole_coupling_size_MHz": 22.8, "highest_NQR_line_MHz": 4.88}, "Pd": {"Vzz_1e21_V_per_m2": -1.69, "asymmetry": 0.66, "isotope": "105Pd", "quadrupole_coupling_size_MHz": 27.0, "highest_NQR_line_MHz": 7.55}, "Ge1": {"Vzz_1e21_V_per_m2": -2.91, "asymmetry": 0.68, "isotope": "73Ge", "quadrupole_coupling_size_MHz": 13.8, "highest_NQR_line_MHz": 2.21}, "Ge2": {"Vzz_1e21_V_per_m2": -9.83, "asymmetry": 0.41, "isotope": "73Ge", "quadrupole_coupling_size_MHz": 46.6, "highest_NQR_line_MHz": 7.66}}}, "structure": {"cell": {"a": 4.412, "b": 18.843, "c": 7.14}, "sites": [["La", "4c", 0, 0.055, 0.25], ["La", "4c", 0, 0.8426, 0.25], ["Pd", "8f", 0, 0.3035, 0.5498], ["Ge", "4c", 0, 0.2226, 0.25], ["Ge", "8f", 0, 0.4386, 0.069]], "relaxed_in": "r²SCAN", "starting_structure": "a calculated one from the Alexandria database"}, "ground_state": {"method": "r²SCAN", "program": "our DFT code", "energy_above_hull_meV_per_atom": 41, "magnetic_order": "none"}, "notes_on_the_results": {"notes": ["At Pd, Ge1 and Ge2, a coarser mesh of k-points may change the gradient by up to a quarter, or by 0.04 × 10²¹ V/m² where it is small."]}, "run_times": {"this_property": ["Our DFT code, r²SCAN single point with electric field gradients, 2 runs (14 atoms): 20 s (360 k-points) and 28 s (756 k-points) on 16 vCPUs (AMD EPYC)."]}}